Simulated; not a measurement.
{"film": "amorphous In–Ga–Zn oxide (In:Ga:Zn = 1:1:2)", "defect": "an oxygen vacancy", "method": "Plane-wave PAW DFT in VASP 6.6.1, with the potentials In_d, Ga_d_GW, Zn, O and H, at 450 eV, in a periodic amorphous cell of about 72 metal atoms, made self-consistent at the one k-point (¼, ¼, ¼). Each run begins with a rough one in PBEsol, which in a charged cell gives a BRMIX warning, as it starts from neutral atoms. Every run is a single point at a structure that r²SCAN relaxed in our DFT code, in a cell that a learned potential had quenched. A defect's structure is a minimum from a search about one site. It needn't be the lowest there, nor its charge the stable one. The cell has one defect for about 100 O, and a uniform background cancels any charge. Its O are matched to the perfect film's by the least movement, which also names any vacant site, and a distance from the defect is from the nearest of that site and its H. r²SCAN and LAK are meta-GGAs, and HSE06 is a screened hybrid. A hyperfine coupling, as ESR or ENDOR sees it, is between the cell's one unpaired electron and a nucleus, with the atoms at rest, scalar relativity and no spin–orbit coupling. It has an isotropic (Fermi contact) part and a dipolar one, and its principal values include both. The core's polarisation is included for O, and left out for the metals. The nuclear g-factors are 5.586 for ¹H, −0.758 for ¹⁷O, 1.231 for ¹¹⁵In, 1.344 for ⁶⁹Ga and 0.350 for ⁶⁷Zn, from PySCF's table. An atom's spin is that within its own sphere, so the atoms' spins add up to less than one, and H's small sphere holds only about 37% of a neutral H atom's. The spread is the share of the atoms over which the spin lies, by the participation ratio of their spins' sizes. The pattern's standard deviation is that in field of all the ESR lines together, resolved splittings included, from the couplings of all the cell's In, Ga and H, taken as those isotopes, over all directions, at a g of 2 and in a much greater field. It isn't one line's width, and where one nucleus gives most of it, ESR may see separate lines. In, Ga and Zn count as bonded to O within 2.65, 2.35 and 2.5 Å, and to H within 2.45, 2.2 and 2.25, and H to O within 1.3.", "film's_making": "The film is modelled by 8 cubic, periodic and stoichiometric cells of 162 atoms, with no surface and no hydrogen of their own. A learned potential cooled each from a melt, at 30 K/ps from 1,900 to 700 K, at no pressure. Most compositions were cooled more slowly, but those like this one then tend to crystallise. r²SCAN relaxed the cells to zero pressure, though a cube keeps a shear stress of about 1 GPa, and aged them: it put a vacancy (neutral, and +2) or a proton at each O, or a hydride beside each metal atom, relaxed, undid that and relaxed again, and kept any form that was over 0.04 eV lower with no O–O or metal–metal bond. A wider search can still find lower ones. A sputtered or ALD film isn't made so, and its structure may differ.", "known_errors": "Such a form is almost never the stable one, and many sites have none. Of about 2,100, 99% lay over the mean of the two neighbouring charges in HSE06, and a neutral H atom by 1.7 to 3.2 eV. In eight small radicals in r²SCAN, each element's largest principal values were on average within 3% of those of PySCF with all electrons. In another, whose spin lies in a p orbital of O, r²SCAN's isotropic part there was 50% too large, and HSE06's 4%. At a Zn with spin in its d shell, the core's term that is left out can exceed the isotropic coupling. In six defects' cells in r²SCAN, four k-points moved the largest isotropic coupling by at most 3%, though in three the gap closed, so a larger cell, which wasn't tried, might not hold the electron so. LAK's and HSE06's values are at r²SCAN's structure, and would differ at their own. No second code has repeated a film.", "lab_check": "Against the largest principal values at ten nuclei, of interstitial Zn in ZnSe, H in CaF₂, muonium in MgO and the radicals ZnH, GaO and InO, HSE06's median miss was 5%, with eight within 30%, which passes our bars of 15% and three quarters. r²SCAN's was 5%, and LAK's 6%. But the only Ga and In among them, in GaO and InO, were 46 and 68% too small in HSE06, 30 and 44% in r²SCAN, and 10 and 12% in LAK. We found no measured coupling of a vacancy, or in a film.", "series": "Hyperfine couplings: oxygen vacancies in amorphous In–Ga–Zn oxide (In:Ga:Zn = 1:1:2)", "cell": {"name": "cell 2, site 126", "atoms_with_no_defect": "In18 Ga18 Zn36 O90", "side_Å": 12.79, "film's_density_g/cm³": 5.67}, "charge": "+1", "metals_about_the_vacant_site_in_the_perfect_film": "In3Zn", "atoms_within_4_Å_of_the_defect_or_described_below,_by_their_numbers_in_this_cell,_xyz_in_Å": "the vacant site: 0.00 0.00 0.00; In 3: 0.92 -0.87 -1.49; Zn 58: 1.39 -0.71 1.28; In 2: -2.20 -0.52 0.72; O 96: -0.58 0.25 -2.48; O 94: -2.02 1.68 -0.01; O 131: 0.15 -2.70 -0.59; O 137: 0.63 0.16 2.75; In 17: -0.88 2.17 -1.61; O 119: -2.45 -1.56 -1.09; O 77: 3.10 -0.37 0.55; O 144: 1.14 2.81 -1.30; O 122: 2.32 0.42 -2.33; O 102: 1.39 -2.65 1.94; O 80: -1.99 -2.27 2.07; Zn 64: -1.94 -0.94 -2.97; O 132: -2.73 0.49 2.49; Zn 41: -1.67 3.29 1.38; In 4: -1.57 -3.53 -1.36", "about_this_form": ["A wider search in r²SCAN has since found a lower form at this site and charge."], "electrons": "one more than O²⁻, OH⁻, H⁻ and H₂ need", "spin's_spread": {"r²SCAN": 0.072, "LAK": 0.069, "HSE06": 0.06}, "atom_with_the_most_spin_in_its_sphere": {"r²SCAN": "In 3", "LAK": "In 3", "HSE06": "In 3"}, "nuclei,_which_are_any_H_and_the_atoms_with_the_most_spin_or_contact_density": [{"nucleus": "¹¹⁵In of atom 3", "neighbours": "O at 2.08, 2.12, 2.12 and 2.18 Å; nearest metal Zn at 2.81 Å", "from_the_defect_Å": 1.96, "in_the_perfect_film": "O at 2.08, 2.10, 2.12, 2.12 and 2.13 Å; nearest metal Zn at 3.04 Å", "moved_from_there_Å": 0.25, "spin_in_s,_p_and_d": {"r²SCAN": "0.074 0.052 0.009", "LAK": "0.078 0.059 0.007", "HSE06": "0.089 0.055 0.010"}, "isotropic_coupling_MHz": {"r²SCAN": 2292, "LAK": 2277, "HSE06": 2507}, "principal_values_MHz": {"r²SCAN": [2231, 2238, 2407], "LAK": [2210, 2215, 2406], "HSE06": [2439, 2445, 2636]}}, {"nucleus": "¹⁷O of atom 131", "neighbours_(and_how_many_O_each_metal_has)": "Ga at 1.87 Å (4 O), In at 2.06 Å (5 O), In at 2.18 Å (4 O)", "from_the_defect_Å": 2.77, "in_the_perfect_film": "Ga at 1.86 Å (4 O), In at 2.05 Å (5 O), In at 2.13 Å (5 O)", "moved_from_there_Å": 0.2, "spin_in_s,_p_and_d": {"r²SCAN": "0.012 0.061 0.000", "LAK": "0.012 0.063 0.000", "HSE06": "0.013 0.061 0.000"}, "isotropic_coupling_MHz": {"r²SCAN": -105, "LAK": -106, "HSE06": -116}, "principal_values_MHz": {"r²SCAN": [-93, -93, -129], "LAK": [-95, -95, -129], "HSE06": [-103, -103, -141]}}, {"nucleus": "⁶⁷Zn of atom 58", "neighbours": "O at 1.87, 1.88 and 2.06 Å; nearest metal In at 2.81 Å", "from_the_defect_Å": 2.02, "in_the_perfect_film": "O at 1.88, 1.89, 1.97 and 2.14 Å; nearest metal In at 3.04 Å", "moved_from_there_Å": 0.17, "spin_in_s,_p_and_d": {"r²SCAN": "0.020 0.035 0.016", "LAK": "0.021 0.038 0.015", "HSE06": "0.022 0.037 0.014"}, "isotropic_coupling_MHz": {"r²SCAN": 87, "LAK": 88, "HSE06": 94}, "principal_values_MHz": {"r²SCAN": [78, 82, 103], "LAK": [77, 81, 105], "HSE06": [84, 87, 110]}}, {"nucleus": "¹⁷O of atom 77", "neighbours_(and_how_many_O_each_metal_has)": "Ga at 1.88 Å (4 O), Zn at 1.88 Å (3 O), Zn at 2.02 Å (4 O)", "from_the_defect_Å": 3.17, "in_the_perfect_film": "Ga at 1.87 Å (4 O), Zn at 1.89 Å (4 O), Zn at 2.02 Å (4 O), In at 2.60 Å (6 O)", "moved_from_there_Å": 0.08, "spin_in_s,_p_and_d": {"r²SCAN": "0.006 0.051 0.000", "LAK": "0.006 0.052 0.000", "HSE06": "0.006 0.049 0.000"}, "isotropic_coupling_MHz": {"r²SCAN": -50.2, "LAK": -54.3, "HSE06": -51.5}, "principal_values_MHz": {"r²SCAN": [-40.0, -40.2, -70.4], "LAK": [-44.5, -45.0, -73.5], "HSE06": [-41.6, -41.8, -71.2]}}, {"nucleus": "¹¹⁵In of atom 2", "neighbours": "O at 2.11, 2.11, 2.19, 2.23 and 2.32 Å; nearest metal Zn at 2.95 Å", "from_the_defect_Å": 2.37, "in_the_perfect_film": "O at 2.13, 2.15, 2.17, 2.26, 2.26 and 2.40 Å; nearest metal Zn at 2.99 Å", "moved_from_there_Å": 0.19, "spin_in_s,_p_and_d": {"r²SCAN": "0.011 0.009 0.003", "LAK": "0.009 0.009 0.004", "HSE06": "0.012 0.010 0.003"}, "isotropic_coupling_MHz": {"r²SCAN": 340, "LAK": 252, "HSE06": 325}, "principal_values_MHz": {"r²SCAN": [327, 329, 365], "LAK": [239, 241, 277], "HSE06": [311, 312, 351]}}, {"nucleus": "¹¹⁵In of atom 4", "neighbours": "O at 2.06, 2.10, 2.11, 2.17 and 2.17 Å; nearest metal Zn at 3.07 Å", "from_the_defect_Å": 4.1, "in_the_perfect_film": "O at 2.05, 2.09, 2.13, 2.15 and 2.18 Å; nearest metal Zn at 3.01 Å", "moved_from_there_Å": 0.03, "spin_in_s,_p_and_d": {"r²SCAN": "0.006 0.002 0.001", "LAK": "0.005 0.002 0.001", "HSE06": "0.006 0.003 0.001"}, "isotropic_coupling_MHz": {"r²SCAN": 170, "LAK": 143, "HSE06": 169}, "principal_values_MHz": {"r²SCAN": [166, 167, 177], "LAK": [139, 140, 150], "HSE06": [165, 166, 177]}}], "ESR_pattern's_standard_deviation_mT": {"whole": {"r²SCAN": 238.7, "LAK": 235.8, "HSE06": 260.2}, "without_the_nucleus_that_adds_most": {"r²SCAN": 39.7, "LAK": 30.2, "HSE06": 37.9}}, "run_times": ["r²SCAN single point with spin, and hyperfine couplings, in VASP (161 atoms): 1,423 s on 16 vCPUs (Intel Xeon).", "LAK single point with spin, and hyperfine couplings, in VASP (161 atoms): 3,096 s on 16 vCPUs (Intel Xeon).", "HSE06 single point with spin, and hyperfine couplings, in VASP (161 atoms): 3,285 s on 32 vCPUs (AMD EPYC)."]}